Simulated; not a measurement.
{"formula": "CsZnScTe3", "space_group": "Cmcm", "property": "relaxed structure and formation energy", "method": {"name": "r²SCAN+rVV10", "program": "dft"}, "notes": ["A learned potential took the relaxation's first steps, and DFT finished it. No distortion of lower symmetry was looked for, except any that an order of spins or orbitals brings, so the crystal may be unstable against one.", "The values with spin–orbit coupling rest on a further run, with no atom moved. All the others leave it out.", "The hull is built from a list of measured and predicted phases of these elements, in the same method. Most of those were relaxed by a learned potential and then loosely by DFT, which in a few left the potential's cell as it was.", "In our tests the cohesive energies of 22 transition metals missed by 0.4 eV per atom on average, and a compound carries its elements' errors in proportion.", "A label such as Te1 counts that element's sites, in the structure's order.", "The formation energy is relative to bcc Cs, hcp Zn, hcp Sc (ferromagnetic in r²SCAN+rVV10, unlike the real metal; the moments lower that metal by about 40 meV per Sc atom) and trigonal Te.", "Our list of phases has no other structure of this formula, so none was compared.", "The gap in r²SCAN+rVV10 is typically 20 to 30% too narrow, by our tests.", "With spin–orbit coupling a gap in r²SCAN+rVV10 is usually too narrow, so it needn't be nearer the real one than the gap without."], "structure": {"cell": {"a": 4.257, "b": 16.747, "c": 11.245}, "sites": [["Cs", "4c", 0, 0.2525, 0.25], ["Zn", "4c", 0, 0.539, 0.25], ["Sc", "4a", 0, 0, 0], ["Te", "4c", 0, 0.9415, 0.25], ["Te", "8f", 0, 0.3822, 0.5491]], "relaxed_in": "r²SCAN+rVV10", "before_relaxation": {"source": "a calculated one, made by putting other elements into a structure from the Materials Project or the Crystallography Open Database and relaxing it with the learned potential PET-OMat", "space_group": "Cmcm", "cell": {"a": 4.321, "b": 17.322, "c": 11.348}, "sites": [["Cs", "4c", 0, 0.25, 0.25], ["Zn", "4c", 0, 0.5348, 0.25], ["Sc", "4a", 0, 0, 0], ["Te", "4c", 0, 0.9401, 0.25], ["Te", "8f", 0, 0.3868, 0.5499]]}}, "values": {"formation_energy_eV_per_atom": -1.2, "energy_above_hull_meV_per_atom": 0, "cohesive_energy_eV_per_atom": 3.56, "band_gap_eV": 1.24, "gap_is_direct": true, "least_direct_gap_eV": 1.24, "density_g_per_cm3": 5.19, "volume_Å3_per_atom": 33.4, "magnetic_order": "none", "formation_energy_with_spin_orbit_eV_per_atom": -1.192, "band_gap_with_spin_orbit_eV": 1.0, "least_direct_gap_with_spin_orbit_eV": 1.0, "dimensions_of_bonding": 3, "is_polar": false, "nearest_neighbours_Å": {"Zn–Te": 2.62, "Sc–Te": 2.95, "Cs–Te": 3.81}, "neighbours": {"Cs": "8 Te (2 at 3.81, 4 at 3.84 and 2 at 4.00 Å)", "Zn": "4 Te (2 at 2.62 and 2 at 2.68 Å) [ZnTe₄ tetrahedron, angles 105 to 119°]", "Sc": "6 Te (4 at 2.95 and 2 at 2.98 Å) [ScTe₆ octahedron]", "Te1": "2 Zn at 2.68 Å (105° apart), 2 Sc at 2.98 Å and 2 Cs at 3.81 Å", "Te2": "1 Zn at 2.62 Å, 2 Sc at 2.95 Å and 3 Cs (2 at 3.84 and 1 at 4.00 Å)"}, "shortest_distances_of_other_pairs_Å": {"Zn–Sc": 3.59}, "lowest_mixture_of_other_formulas": [{"formula": "CsSc3Te5", "space_group": "Pnma", "share_of_atoms": 0.5, "formation_energy_eV_per_atom": -1.49, "structure_is_by_analogy": true}, {"formula": "Cs2Zn3Te4", "space_group": "Ibam", "share_of_atoms": 0.5, "formation_energy_eV_per_atom": -0.86, "structure_is_by_analogy": true}], "energy_above_that_mixture_meV_per_atom": -25}, "notes_on_the_results": {"notes": ["Through its 4 Te, Zn shares edges with 4 Sc, and corners with 2 Zn (Zn–Te–Zn 105°). Through its 6 Te, Sc shares edges with 4 Zn and 2 Sc, and corners with 2 Sc (Sc–Te–Sc 142°). That count leaves out Cs.", "No moments survive from a start with parallel spins.", "The band gap is direct, at Γ."], "on_the_method": {"known_error": "On compounds with a large volume per atom in our tests, it missed measured formation enthalpies by 0.06 eV per atom and volumes by 1.7% on average. Its competing phases and elements may have used any of our builds. Put on one zero, their energies agreed within 0.13 meV per atom in nine of ten, but about one magnetic run in fifty ended in another state."}}, "run_times": {"relaxation_and_ground_state": ["r²SCAN+rVV10 single point, 3 runs (12 atoms): from 11 s (20 k-points) to 26 s (120 k-points) on 4 vCPUs, summing to 51 s.", "r²SCAN+rVV10 relaxation (12 atoms, 24 k-points, 5 steps): 28 s on 4 vCPUs (AMD EPYC).", "r²SCAN+rVV10 single point with band energies, 2 runs (12 atoms, 24 k-points): 15 s (bands at 8 k-points) and 28 s (bands at 49 k-points) on 4 vCPUs (Intel Xeon 6975P-C).", "r²SCAN+rVV10+SOC single point with band energies (12 atoms, 20 k-points, bands at 9 k-points): 30 s on 4 vCPUs (Intel Xeon 6975P-C).", "r²SCAN+rVV10+SOC single point with band energies (12 atoms, 20 k-points, with a search for the band edges over many further k-points): 3 s on one H100 GPU.", "Together these used 10 vCPU-minutes and 3 s of an H100."]}}